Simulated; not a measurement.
{"formula": "KCmO2", "space_group": "R-3m", "property": "relaxed structure and formation energy", "method": {"name": "r²SCAN", "program": "dft", "known_error": "On compounds of Pa to Cm in our tests, with or without rVV10, it missed over 50 measured formation enthalpies by 0.07 to 0.08 eV per atom and 147 volumes by 2.2% on average."}, "notes": ["DFT took every step of the relaxation. No distortion of lower symmetry was looked for, except any that an order of spins or orbitals brings, so the crystal may be unstable against one.", "The values with spin–orbit coupling rest on a further run, with no atom moved and the spins started along c. All the others leave it out. With Pa to Cm we haven't tested the coupling's effect on the formation energy against measurement, and it can differ much between functionals and between programs.", "The hull is built from a list of measured and predicted phases of these elements, in the same method. Most of those were relaxed by a learned potential and then loosely by DFT, which in a few left the potential's cell as it was.", "In our tests the cohesive energies of Th to Cm missed by up to 1 eV per atom.", "The density takes Cm's mass number as 247.", "The formation energy is relative to bcc K, antiferromagnetic distorted double hcp Cm and O₂ molecules.", "Nearly all the compounds of Cm from which the hull is built are copies of like elements' compounds, so a missing competing phase is likelier than usual.", "Curium has no stable isotope, so this crystal is radioactive.", "A non-collinear magnetic order, of which none was calculated, may be lower.", "Its gap is called direct or indirect in the zone of the magnetic cell, which is 4 times as large as the crystal's primitive cell and folds its bands.", "The gap in r²SCAN is typically 20 to 30% too narrow, by our tests.", "With spin–orbit coupling a gap in r²SCAN is usually too narrow, so it needn't be nearer the real one than the gap without.", "r²SCAN can choose the wrong magnetic order, or give one to a crystal that really has none."], "values": {"formation_energy_eV_per_atom": -2.768, "energy_above_hull_meV_per_atom": 0, "cohesive_energy_eV_per_atom": 5.35, "band_gap_eV": 2.83, "gap_is_direct": false, "least_direct_gap_eV": 2.85, "density_g_per_cm3": 7.64, "volume_Å3_per_atom": 17.29, "magnetic_order": "antiferromagnetic", "kind_of_order_is_decided_in_this_method": true, "net_moment_μB_per_formula_unit": 0.0, "formation_energy_with_spin_orbit_eV_per_atom": -2.754, "band_gap_with_spin_orbit_eV": 2.41, "dimensions_of_bonding": 3, "is_polar": false, "nearest_neighbours_Å": {"Cm–O": 2.39, "K–O": 2.82}, "neighbours": {"K": "6 O at 2.82 Å [KO₆ octahedron, angles 79 to 101°]", "Cm": "6 O at 2.39 Å [CmO₆ octahedron, angles 83 to 97°]", "O": "3 Cm at 2.39 Å and 3 K at 2.82 Å"}, "shortest_distances_of_other_pairs_Å": {"K–K": 3.58, "Cm–Cm": 3.58, "K–Cm": 3.74}, "lowest_mixture_of_other_formulas": [{"formula": "K3CmO3", "space_group": "Imma", "share_of_atoms": 0.583, "formation_energy_eV_per_atom": -2.055, "structure_is_by_analogy": true}, {"formula": "Cm2O3", "space_group": "Ia-3", "share_of_atoms": 0.417, "formation_energy_eV_per_atom": -3.499, "structure_is_by_analogy": true}], "energy_above_that_mixture_meV_per_atom": -111}, "structure": {"cell": {"a": 3.579, "c": 18.706}, "sites": [["K", "3a", 0, 0, 0], ["Cm", "3b", 0, 0, 0.5], ["O", "6c", 0, 0, 0.2308]], "relaxed_in": "r²SCAN", "before_relaxation": {"source": "a guess, made by putting other elements into another crystal's structure, with its cell estimated from like compounds, by learned potentials and a fit to DFT's volumes", "space_group": "R-3m", "cell": {"a": 3.61, "c": 18.63}, "sites": [["K", "3a", 0, 0, 0], ["Cm", "3b", 0, 0, 0.5], ["O", "6c", 0, 0, 0.2304]]}}, "notes_on_the_results": {"notes": ["Through its 6 O, Cm shares edges with 6 Cm. That count leaves out K.", "Another structure of this formula, one built by analogy with a form of KNdO₂, in space group P6_3/mmc, lies 6 meV per atom above the crystal.", "The relaxed crystal is itself among the listed phases, one built by analogy with a form of KNdO₂."]}, "run_times": {"relaxation_and_ground_state": ["r²SCAN single point, 8 runs (spin-polarised): from 7 s (4 atoms, 200 k-points, light settings) to 32 s (4 atoms, 578 k-points) on 4 vCPUs (Intel Xeon), summing to 2.2 min.", "r²SCAN single point, 5 runs (spin-polarised): from 5 s (16 atoms, 64 k-points, light settings) to 13 s (16 atoms, 200 k-points) on 16 vCPUs, summing to 52 s.", "r²SCAN relaxation (4 atoms, 196 k-points, spin-polarised, 4 steps): 17 s on 4 vCPUs (Intel Xeon).", "r²SCAN relaxation, 2 runs (spin-polarised): 72 s (16 atoms, 200 k-points, 5 steps) and 1.7 min (8 atoms, 400 k-points, 6 steps) on 16 vCPUs (Intel Xeon).", "r²SCAN single point with band energies, 3 runs (16 atoms, 200 k-points, spin-polarised): from 22 s (bands at 15 k-points) to 41 s (bands at 87 k-points) on 16 vCPUs (Intel Xeon), summing to 1.7 min.", "r²SCAN single point with band energies (16 atoms, 24 k-points, bands at 11 k-points, spin-polarised): 29 s on 4 vCPUs (Intel Xeon).", "r²SCAN+SOC single point with band energies, 2 runs (16 atoms, 24 k-points): 88 s (bands at 11 k-points) and 8.4 min (with a search for the band edges over many further k-points) on 16 vCPUs (Intel Xeon).", "Together these used 4.3 vCPU-hours."]}}